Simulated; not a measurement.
{"formula": "Cr3Si", "space_group": "Pm-3n", "property": "relaxed structure and ground state", "method": {"name": "SCAN", "program": "VASP 6.6.1", "in_general": "The crystal is relaxed with density functional theory in VASP, a plane-wave PAW code, using SCAN, a meta-GGA functional, with spin. DFT starts from a learned potential's guess (PET-MAD or PET-OMat) where that lies near the starting structure, and from the starting structure too where the guess goes far. A few collinear magnetic orders are tried wherever a moment survives, and the relaxation keeps the starting symmetry unless such an order lowers it. All this is at 0 K, for perfectly ordered crystals, without zero-point energy, spin–orbit coupling, a Hubbard U or long-range dispersion forces. VASP gives the energies, forces and stresses, and our own optimiser moves the atoms and the cell, with the stress corrected for the finite cutoff."}, "structure": {"cell": {"a": 4.483}, "sites": [["Cr", "6c", 0.25, 0, 0.5], ["Si", "2a", 0, 0, 0]], "relaxed_in": "SCAN", "starting_structure": "a measured one from the Crystallography Open Database", "before_relaxation": {"space_group": "Pm-3n", "cell": {"a": 4.555}, "sites": [["Cr", "6c", 0.25, 0, 0.5], ["Si", "2a", 0, 0, 0]]}}, "values": {"volume_Å3_per_atom": 11.26, "density_g_per_cm3": 6.79, "formation_energy_eV_per_atom": -0.14, "band_gap_eV": 0.0, "magnetic_order": "antiferromagnetic", "net_spin_moment_μB_per_formula_unit": 0.0, "largest_atomic_spin_moment_μB": 1.07}, "measured": ["Measured at an unlisted temperature: a = 4.555 Å (Arkiv foer Kemi, Mineralogi och Geologi, A 11, 1, 1933; COD 1010032). Cells that old were often given in kX units, and so may be 0.2% too short. The relaxed volume is 4.7% smaller."], "notes_on_the_results": {"notes": ["Relaxed Cr₃Si: space group Pm-3n, 8 atoms in the primitive cell, 11.26 Å³ per atom, 6.79 g/cm³", "Neighbours: Cr has 10 Cr (2 at 2.24 and 8 at 2.75 Å) and 4 Si at 2.51 Å. Si has 12 Cr at 2.51 Å [icosahedron]. The shortest Si–Si distance is 3.88 Å.", "Formation energy: −0.140 eV per atom, from antiferromagnetic bcc Cr (space group Im-3m) and Si (space group Fd-3m).", "Magnetism: antiferromagnetic, with no net moment. Spins are opposed in all of the Cr–Cr pairs at 2.24 Å. The moments within atomic spheres, whose radii are about 0.4 of each atom's shortest bond and so grow with it, are Cr ±1.07 and 0.00 μB.", "This is the lowest state found from 18 collinear starts. On the structure relaxed from parallel spins, rougher runs with fewer k-points give the states these energies in meV per magnetic atom, by the share of Cr–Cr pairs that are opposed: this order (all at 2.23 Å and 2/3 at 4.47 Å), −14.0; all at 2.23 Å, half at 2.74 Å and none at 4.47 Å, −2.7; all at 2.23 Å and none at 4.47 Å (0.6 μB on only 1/3 of the Cr), −1.1; all at 2.23 Å and none at 4.47 Å (0.4 μB on only 1/3 of the Cr), −0.9; no moments, 0. With each relaxed and with the full k-points, this state lies 16.0 meV per magnetic atom below the state without moments. The atoms that count as magnetic here are 1/3 of the Cr.", "Band gap (SCAN): none, so it is a metal. The density of states at the Fermi level, averaged over about 0.1 eV, is 0.62 per eV per atom."]}, "run_times": {"this_calculation": ["VASP, SCAN single point, 16 runs: from 3.0 min (8 atoms, 54 k-points, spin-polarised, light settings) to 1.8 h (16 atoms, 128 k-points, spin-polarised, light settings) on 4 vCPUs, summing to 5.5 h.", "VASP, SCAN single point, 7 runs (spin-polarised): from 16 min (16 atoms, 128 k-points, light settings) to 46 min (16 atoms, 250 k-points) on 16 vCPUs, summing to 3.0 h.", "The learned potential PET-OMat, finite-difference Hessian to precondition DFT's relaxation, 7 runs: from 7 s to 11 s (both of those: 8 atoms) on 4 vCPUs (AMD EPYC), summing to 60 s.", "VASP, SCAN relaxation, 2 runs (8 atoms, 256 k-points, 3 steps): 8.2 to 9.8 min each on 4 vCPUs.", "VASP, SCAN relaxation, 5 runs (spin-polarised): from 22 min (8 atoms, 256 k-points, 5 steps) to 85 min (16 atoms, 175 k-points, 4 steps) on 16 vCPUs, summing to 4.2 h.", "VASP, SCAN single point with band energies (16 atoms, 250 k-points, bands at 88 k-points, spin-polarised): 34 min on 16 vCPUs (AMD EPYC).", "Together these used 149 vCPU-hours."]}}